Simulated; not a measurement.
{"formula": "BN", "crystal": "cubic BN", "space_group": "F-43m", "property": "how much a point defect lowers the lattice thermal conductivity", "of": {"defect": "Ni on B's site", "site": "4a (0, 0, 0)", "charge": 0, "unpaired_electrons": 3, "guest's_distance_from_that_site_in_r²SCAN_Å": 0.0, "masses_amu": {"Ni": 58.7, "B": 10.8}, "1e20_per_cm3_as_percent_of_the_atoms": 0.059}, "series": ["Defects on B's site in cubic BN, at a charge of 0, as scatterers of heat", "Ni on B's site in cubic BN, at each charge, as a scatterer of heat", "Ni on B's site in different crystals, at a charge of 0, as a scatterer of heat"], "method": {"programs": "VASP 6.6.1 for the forces, phono3py 4.13 for three-phonon scattering and the Boltzmann equation, FourPhonon 1.3 for four-phonon scattering, and our own scripts for the sum over the three lowest branches, isotope scattering (by Tamura's formula), relaxations, force constants and T-matrix", "steps": ["The defect's spin and starting structure were taken from a separate search of ours in VASP, among several structures. By that search's energies in r²SCAN, set against HSE06's band edges, this is its stable charge for Fermi levels from 0.82 to 3.15 eV above the valence-band top, in a gap of 5.79 eV.", "It was relaxed in r²SCAN in supercells of 64 and 216 sites, and from r²SCAN's structure in HSE06 and in PBEsol in 64, each at that method's own lattice constants, with its spin held. Since one k-point can distort a defect in the small supercell, r²SCAN relaxed it there with 4 symmetric ones, and the force that one alone then leaves was taken out of the other two methods' relaxations. Its distances and stretching constants are given for the large supercell in r²SCAN, and for the small one in the other two. ", "In each of those, force constants were calculated for the guest and its first neighbours, and for any far-moved or spin-bearing atoms and their neighbours, by moves of ±0.02 Å, with symmetry used for equivalent atoms. In r²SCAN's small supercell that was done for the nearest 17 atoms, out to about the second neighbours, and every method takes the outer ones' part from there. HSE06 and PBEsol take the change from the small supercell to the large one from r²SCAN. Further out, to about 7 Å, the change in the force constants comes from the defect's strain and the pure crystal's third-order constants.", "Each phonon's rate of scattering is the T-matrix's, which holds to all orders for one defect in an endless crystal (after Mingo and others, 2010). It's averaged over the defect's orientations, multiplied by the concentration, and added to the phonon's other rates. A rate that is given for a frequency is a weighted mean over the phonons within about 12% of it, each scaled to it as the fourth power (or within about 20% and as the square, for the pure crystal's). So near a sharp resonance it can be far from the rate at that very frequency. Mass and bonds interfere, so their separate parts don't add up to the whole. A resonance here is a frequency at which one scattering channel's phase shift rises through an odd multiple of π/2, where that channel scatters as strongly as it can. It may be sharp or very broad, and is counted only if the shift goes on by at least 0.1π before it falls back. The shifts are found with the crystal's spectrum smoothed over about 0.2% of its highest frequency, so a resonance that needs a sharper feature of that spectrum, such as a flat band's edge, isn't counted. In 200 tests on coarser grids of frequencies and wavevectors, 96% gave the same result within 3%. In the others the lowest resonance moved by up to 60%, or was found on only one grid.", "The pure crystal was relaxed in each method, at 0 K and with no thermal expansion. HSE06's was relaxed in r²SCAN with the hybrid's change in the forces and stress added, as found in a supercell of 64 atoms.", "Its harmonic force constants come from moving each atom by ±0.02 Å, in r²SCAN in a supercell of 216 atoms. HSE06's and PBEsol's are those, plus the method's own difference from r²SCAN in 64 atoms. Each supercell has one k-point, away from Γ, and a cutoff of 420 eV. The dipoles' long-range part has VASP's Born charges in PBEsol, and the electronic permittivity in r²SCAN from our DFT code. It's multiplied by 0.97 in HSE06 and 0.83 in PBEsol, as fitted to their distant force constants.", "Its third- and fourth-order constants were fitted to the forces in small, randomly shaken supercells, in r²SCAN and in PBEsol. HSE06 has no fit of its own. It takes r²SCAN's, with the third order multiplied by 1.06, the ratio of the two methods' cubic forces in one shaken supercell.", "The conductivity is the lattice's alone, with three-phonon, four-phonon and natural isotope scattering, and is a mean over directions unless one is named. Relaxation times were summed over a mesh of 29,791 wavevectors, except in the three lowest branches, which our own script summed over 6,000 distinct ones that crowd towards Γ. There the three- and four-phonon rates are interpolated, with the three-phonon ones near Γ calculated on meshes two and four times as fine. For longer waves than were calculated, both are taken to fall as the square of the frequency. What the full solution of the Boltzmann equation adds to the relaxation times' result was taken from a mesh of 9,261 wavevectors, and the tunnelling between branches was added."], "known_error": "This method missed our pass mark against measurements at 300 K. For 11 impurities that give few free carriers, r²SCAN's added thermal resistivity is typically off by a factor of 1.6, either way, where the mark was 1.5. The worst three are off by 2.5 to 3, and the conductivity itself typically by 22%. Of 21 pairs of their samples that differ clearly, 15 are in the right order. A twelfth impurity gave no result. The change in the force constants is cut off beyond the nearest atoms, in every method alike. Against r²SCAN's own forces for a frozen sound wave, on ten dopants, that put the bonds' part of the scattering off by about 10% in the middle of the acoustic band, and by a typical factor of 1.5 (2.7 at worst) at the lowest frequencies tested, either way. Against published calculations of 12 defects, r²SCAN's added resistivity is within 40% for nine. For three shallow dopants it's about two to four times smaller than theirs, which we haven't explained."}, "results": {"r²SCAN": {"mean_conductivity_at_300_K_W_per_m_K": {"pure": 788, "1e17 per cm³": 785, "1e18 per cm³": 759, "1e19 per cm³": 635, "1e20 per cm³": 342, "1e21 per cm³": 110}, "defects_per_cm3_that_lower_it_by": {"a tenth": 3.6e+18, "half": 6.9e+19}, "with_1e20_defects_per_cm3": {"fall_at_300_K_percent": 57, "added_thermal_resistivity_at_300_K_m_K_per_kW": 1.7, "conductivity_at_300_K_with_part_of_the_scattering_W_per_m_K": {"the change of mass alone": 353, "the change of the bonds alone": 476}, "other_conductivities_W_per_m_K": {"at 200 K": {"pure": 1530, "with_defects": 506}, "at 400 K": {"pure": 588, "with_defects": 304}, "at 600 K": {"pure": 414, "with_defects": 257}, "with boundaries that limit free paths to 20 nm, at 300 K": {"pure": 67.5, "with_defects": 56.7}, "with boundaries that limit free paths to 100 nm, at 300 K": {"pure": 216, "with_defects": 138}, "with boundaries that limit free paths to 1000 nm, at 300 K": {"pure": 535, "with_defects": 236}}, "below_which_half_of_the_heat_is_carried_by_relaxation_times_at_300_K": {"frequency_THz": {"pure": 11}, "free_path_nm": {"pure": 270}}, "mean_scattering_rates_of_phonons_at_300_K_per_ns": {"3 THz": {"by_the_defects": 0.56, "by_their_mass_alone": 0.39, "by_their_bonds_alone": 0.074, "in_the_pure_crystal": 5.4}, "4 THz": {"by_the_defects": 2.5, "by_their_mass_alone": 1.5, "by_their_bonds_alone": 0.25, "in_the_pure_crystal": 9.0}, "6 THz": {"by_the_defects": 65, "by_their_mass_alone": 14, "by_their_bonds_alone": 1.5, "in_the_pure_crystal": 19}, "8 THz": {"by_the_defects": 450, "by_their_mass_alone": 160, "by_their_bonds_alone": 6.6, "in_the_pure_crystal": 27}, "12 THz": {"by_the_defects": 70, "by_their_mass_alone": 140, "by_their_bonds_alone": 100, "in_the_pure_crystal": 39}, "16 THz": {"by_the_defects": 95, "by_their_mass_alone": 68, "by_their_bonds_alone": 120, "in_the_pure_crystal": 69}}}, "lowest_resonance": {"frequency_THz": 7.4}, "the_guest's_neighbours": [{"to": "4 N", "distance_Å": 1.79, "stretching_constant_eV_per_Å2": 19.3}], "B's_neighbours_in_the_pure_crystal": [{"to": "4 N", "distance_Å": 1.56, "stretching_constant_eV_per_Å2": 9.3}], "principal_stiffnesses_against_moving_that_atom_alone_eV_per_Å2": {"Ni": [31.9, 31.9, 31.9], "B in the pure crystal": [33.1, 33.1, 33.1]}}, "HSE06": {"mean_conductivity_at_300_K_W_per_m_K": {"pure": 879, "1e17 per cm³": 874, "1e18 per cm³": 842, "1e19 per cm³": 696, "1e20 per cm³": 370, "1e21 per cm³": 121}, "defects_per_cm3_that_lower_it_by": {"a tenth": 3.2e+18, "half": 6.4e+19}, "with_1e20_defects_per_cm3": {"fall_at_300_K_percent": 58, "added_thermal_resistivity_at_300_K_m_K_per_kW": 1.6, "conductivity_at_300_K_with_part_of_the_scattering_W_per_m_K": {"the change of mass alone": 381, "the change of the bonds alone": 528}, "other_conductivities_W_per_m_K": {"at 200 K": {"pure": 1720, "with_defects": 555}, "at 400 K": {"pure": 651, "with_defects": 327}, "at 600 K": {"pure": 460, "with_defects": 280}, "with boundaries that limit free paths to 20 nm, at 300 K": {"pure": 69.4, "with_defects": 58.4}, "with boundaries that limit free paths to 100 nm, at 300 K": {"pure": 226, "with_defects": 143}, "with boundaries that limit free paths to 1000 nm, at 300 K": {"pure": 579, "with_defects": 248}}, "below_which_half_of_the_heat_is_carried_by_relaxation_times_at_300_K": {"frequency_THz": {"pure": 11}, "free_path_nm": {"pure": 310}}, "mean_scattering_rates_of_phonons_at_300_K_per_ns": {"3 THz": {"by_the_defects": 0.53, "by_their_mass_alone": 0.37, "by_their_bonds_alone": 0.074, "in_the_pure_crystal": 4.7}, "4 THz": {"by_the_defects": 2.4, "by_their_mass_alone": 1.4, "by_their_bonds_alone": 0.25, "in_the_pure_crystal": 8.4}, "6 THz": {"by_the_defects": 57, "by_their_mass_alone": 13, "by_their_bonds_alone": 1.5, "in_the_pure_crystal": 16}, "8 THz": {"by_the_defects": 490, "by_their_mass_alone": 130, "by_their_bonds_alone": 6.3, "in_the_pure_crystal": 23}, "12 THz": {"by_the_defects": 72, "by_their_mass_alone": 160, "by_their_bonds_alone": 98, "in_the_pure_crystal": 35}, "16 THz": {"by_the_defects": 93, "by_their_mass_alone": 70, "by_their_bonds_alone": 120, "in_the_pure_crystal": 65}}}, "lowest_resonance": {"frequency_THz": 7.4}, "the_guest's_neighbours": [{"to": "4 N", "distance_Å": 1.77, "stretching_constant_eV_per_Å2": 20.9}], "B's_neighbours_in_the_pure_crystal": [{"to": "4 N", "distance_Å": 1.56, "stretching_constant_eV_per_Å2": 10.5}], "principal_stiffnesses_against_moving_that_atom_alone_eV_per_Å2": {"Ni": [33.1, 33.1, 33.4], "B in the pure crystal": [34.8, 34.8, 34.8]}}, "PBEsol": {"mean_conductivity_at_300_K_W_per_m_K": {"pure": 844, "1e17 per cm³": 840, "1e18 per cm³": 810, "1e19 per cm³": 674, "1e20 per cm³": 359, "1e21 per cm³": 116}, "defects_per_cm3_that_lower_it_by": {"a tenth": 3.3e+18, "half": 6.6e+19}, "with_1e20_defects_per_cm3": {"fall_at_300_K_percent": 58, "added_thermal_resistivity_at_300_K_m_K_per_kW": 1.6, "conductivity_at_300_K_with_part_of_the_scattering_W_per_m_K": {"the change of mass alone": 368, "the change of the bonds alone": 500}, "other_conductivities_W_per_m_K": {"at 200 K": {"pure": 1640, "with_defects": 533}, "at 400 K": {"pure": 626, "with_defects": 317}, "at 600 K": {"pure": 436, "with_defects": 267}, "with boundaries that limit free paths to 20 nm, at 300 K": {"pure": 69.5, "with_defects": 58.4}, "with boundaries that limit free paths to 100 nm, at 300 K": {"pure": 225, "with_defects": 143}, "with boundaries that limit free paths to 1000 nm, at 300 K": {"pure": 566, "with_defects": 245}}, "below_which_half_of_the_heat_is_carried_by_relaxation_times_at_300_K": {"frequency_THz": {"pure": 11}, "free_path_nm": {"pure": 290}}, "mean_scattering_rates_of_phonons_at_300_K_per_ns": {"3 THz": {"by_the_defects": 0.61, "by_their_mass_alone": 0.41, "by_their_bonds_alone": 0.077, "in_the_pure_crystal": 5.2}, "4 THz": {"by_the_defects": 2.9, "by_their_mass_alone": 1.6, "by_their_bonds_alone": 0.26, "in_the_pure_crystal": 9.2}, "6 THz": {"by_the_defects": 110, "by_their_mass_alone": 16, "by_their_bonds_alone": 1.7, "in_the_pure_crystal": 17}, "8 THz": {"by_the_defects": 280, "by_their_mass_alone": 170, "by_their_bonds_alone": 7.6, "in_the_pure_crystal": 23}, "12 THz": {"by_the_defects": 65, "by_their_mass_alone": 130, "by_their_bonds_alone": 130, "in_the_pure_crystal": 37}, "16 THz": {"by_the_defects": 96, "by_their_mass_alone": 70, "by_their_bonds_alone": 110, "in_the_pure_crystal": 69}}}, "lowest_resonance": {"frequency_THz": 7.1}, "the_guest's_neighbours": [{"to": "4 N", "distance_Å": 1.78, "stretching_constant_eV_per_Å2": 19.0}], "B's_neighbours_in_the_pure_crystal": [{"to": "4 N", "distance_Å": 1.56, "stretching_constant_eV_per_Å2": 10.0}], "principal_stiffnesses_against_moving_that_atom_alone_eV_per_Å2": {"Ni": [29.3, 29.3, 29.6], "B in the pure crystal": [33.0, 33.0, 33.0]}}}, "agreement": "At 300 K, 1e20 of these defects per cm³ lower the mean conductivity by 57% in r²SCAN, 58% in HSE06 and 58% in PBEsol. So the methods agree closely on the added resistivity, whose largest value is 1.06 times the smallest. Beside that of the B that it replaces, the guest's mean stiffness is 4% lower in r²SCAN, 5% lower in HSE06 and 11% lower in PBEsol. In every method the change of mass alone scatters more than that of the bonds. The lowest resonance is at 7.4 THz in r²SCAN, 7.4 THz in HSE06 and 7.1 THz in PBEsol.", "structure": {"host": {"cell_in_Å": {"r²SCAN": {"a": 3.613}, "HSE06": {"a": 3.597}, "PBEsol": {"a": 3.607}}, "sites_in_r²SCAN": [["B", "4a", 0.0, 0.0, 0.0], ["N", "4c", 0.25, 0.25, 0.25]], "starting_structure": "a measured one from the Crystallography Open Database"}, "the_guest's_place_in_r²SCAN_as_fractions_of_the_cell": [0.0, 0.0, 0.0], "nearby_atoms_in_r²SCAN_in_Å_from_the_guest_with_x_along_a_and_y_in_the_plane_of_a_and_b": [["Ni", 0.0, 0.0, 0.0], ["N", 1.03, 1.03, 1.03], ["N", -1.03, -1.03, 1.03], ["N", -1.03, 1.03, -1.03], ["N", 1.03, -1.03, -1.03], ["B", 1.84, 1.84, 0.02], ["B", -1.84, -1.84, 0.02], ["B", -1.84, 0.01, -1.84], ["B", -0.02, 1.84, -1.84], ["B", 1.84, 0.01, 1.84], ["B", -0.02, -1.84, 1.84], ["B", 1.84, -1.84, -0.01], ["B", 0.01, -1.84, -1.84], ["B", 1.84, -0.02, -1.84], ["B", -1.84, 1.84, -0.01], ["B", -1.84, -0.02, 1.84], ["B", 0.01, 1.84, 1.84]]}, "notes": {"on all the methods": ["These values are for this defect alone, spread at random, with no clusters or precipitates. The higher concentrations may be far more than the crystal can dissolve.", "Scattering by the defect's spin, or by its hopping between equivalent distortions, is left out.", "In r²SCAN the defect has less symmetry in the small supercell than in the large one. So where HSE06 and PBEsol split neighbours or stiffnesses that are alike in r²SCAN, that's probably their small supercell's doing.", "Spin–orbit coupling is left out.", "In r²SCAN, the added resistivity at 1e20 per cm³ changes by 1.6% without the finest mesh of wavevectors, by relaxation times, and by 0.1% if the second neighbours' own force constants come from the strain alone.", "In the small supercell, one k-point leaves a force of up to 0.16 eV/Å in r²SCAN on the structure that was relaxed with several. So the defect feels its periodic images strongly there, and the other methods' differences from r²SCAN are less sure.", "The pure crystal's own force constants and scattering rates were calculated once beforehand, in 86 core-hours, which the runs below leave out."]}, "run_times": ["r²SCAN relaxation in VASP, 2 runs (64 to 216 atoms): 601 to 1,380 s each on 32 vCPUs (AMD EPYC).", "r²SCAN relaxation in VASP (64 atoms): 138 s on 16 vCPUs (AMD EPYC).", "r²SCAN force constants in VASP (64 atoms): 823 s on 16 vCPUs (AMD EPYC).", "the change in the force constants, and the supercell's stability, 4 runs: 1 to 2 s each on 4 vCPUs (AMD EPYC, Intel Xeon).", "r²SCAN force constants in VASP, 2 runs (216 atoms): 1,170 to 1,414 s each on 32 vCPUs (AMD EPYC).", "the T-matrix, and the Boltzmann equation in phono3py, 3 runs: 277 to 427 s each on 16 vCPUs (AMD EPYC, Intel Xeon).", "the scattering's phase shifts, for any resonances, 3 runs: 76 to 106 s each on 16 vCPUs (AMD EPYC, Intel Xeon).", "HSE06 relaxation in VASP (64 atoms): 267 s on 16 vCPUs (AMD EPYC).", "HSE06 single point, with the orbitals' phases, in VASP (64 atoms): 123 s on 16 vCPUs (Intel Xeon).", "HSE06 force constants in VASP (64 atoms): 3,353 s on 16 vCPUs (AMD EPYC).", "PBEsol relaxation in VASP (64 atoms): 70 s on 16 vCPUs (Intel Xeon).", "PBEsol force constants in VASP (64 atoms): 311 s on 16 vCPUs (Intel Xeon)."]}